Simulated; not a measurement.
{"formula": "Au4ZnBi", "space_group": "P4/mmm", "property": "Bader charges", "method": {"name": "r²SCAN, with Bader's analysis of the density", "program": "our DFT code", "known_error": "In our tests on over 100 crystals, our DFT code's and VASP's mean charges of an element differed by 0.01 e in the median, and by about 0.3 e at most, in perchlorates, where our DFT code's match a calculation with all the electrons."}, "notes": ["A Bader charge is not an oxidation state: in a salt it's usually smaller, and in an alloy it also counts how the atoms share the space.", "Our own script averages the atoms' charges, and gives any maximum of the density on a bond between two like atoms of a non-metal or metalloid to those atoms.", "Electrons between the atoms, as in an electride, count as an atom's unless the density has a maximum there.", "The values leave out spin–orbit coupling."], "values": {"mean_charges_e": {"Au": -0.3, "Zn": 0.71, "Bi": 0.48}, "mean_basin_volumes_Å3": {"Au": 20.0, "Zn": 11.1, "Bi": 23.2}}, "structure": {"cell": {"a": 3.287, "c": 10.567}, "sites": [["Au", "2g", 0, 0, 0.2961], ["Au", "2h", 0.5, 0.5, 0.1347], ["Zn", "1a", 0, 0, 0], ["Bi", "1d", 0.5, 0.5, 0.5]], "relaxed_in": "r²SCAN", "starting_structure": "a calculated one from the Alexandria database"}, "ground_state": {"method": "r²SCAN", "program": "our DFT code", "energy_above_hull_meV_per_atom": 100, "magnetic_order": "none"}, "run_times": {"this_property": ["Our DFT code, r²SCAN single point with Bader charges (6 atoms, 726 k-points): 19 s on 4 vCPUs (Intel Xeon)."]}}